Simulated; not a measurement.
{"formula": "La3Ti4O12", "space_group": "Amm2", "property": "band gap", "method": {"name": "HSE06, without phonons or spin–orbit coupling", "program": "dft", "known_error": "In our tests HSE06 and r²SCAN disagreed on which magnets are half-metals, as on Co₂MnSi and Co₂FeSi, and we have no test of one spin's gap against measurement."}, "notes": ["HSE06 exaggerates a metal's splitting of the spins, and can make a half-metal of one that really has no such gap, or no moments.", "The calculation keeps the crystal's symmetry, so it could miss a gap that needs orbitals or charges to order, or atoms to pair.", "The remaining notes are on the crystal's structure and ground state.", "r²SCAN+U can choose the wrong magnetic order, or give one to a crystal that really has none."], "caution": "The crystal's structure or ground state is in some doubt; see the notes after the results.", "values": {"band_gap_eV": 0.0, "gap_of_one_spin_eV": 4.29, "sizes_of_the_largest_moments_within_atomic_spheres_μB": {"Ti": 0.17}}, "structure": {"cell": {"a": 7.784, "b": 7.741, "c": 7.848}, "sites": [["La", "2a", 0, 0, 0], ["La", "2a", 0, 0, 0.4946], ["La", "2b", 0.5, 0, 0.4945], ["Ti", "8f", 0.2584, 0.2499, 0.7481], ["O", "4c", 0.1995, 0, 0.7515], ["O", "4c", 0.2807, 0, 0.2594], ["O", "4d", 0, 0.207, 0.2456], ["O", "4e", 0.5, 0.2112, 0.7431], ["O", "8f", 0.2381, 0.2381, 0.4998]], "relaxed_in": "r²SCAN+U (U = 1.4 eV on Ti)", "starting_structure": "a calculated one from the Materials Project"}, "ground_state": {"method": "r²SCAN+U", "program": "dft", "energy_above_hull_meV_per_atom": 35, "band_gap_eV": 0.0, "magnetic_order": "ferromagnetic", "kind_of_order_is_decided_in_this_method": false}, "notes_on_the_results": {"notes": ["It is a half-metal in HSE06: the minority spin has a gap of 4.29 eV, with the Fermi level about 4.1 eV above the gap's lower edge.", "In r²SCAN+U it is a half-metal too.", "The remaining notes are on the crystal's structure and ground state.", "Another structure of this formula, one built by analogy with a form of Nd₃Ti₄O₁₂, in space group Pnma, lies 24 meV per atom below the crystal.", "The magnetic order is undecided, since a rougher run with opposed spins, which are slight within the atomic spheres, ended near or below parallel spins and wasn't followed up.", "The crystal comes out as a metal with its U, which suits insulators: a U favours moments, and an order of charges or orbitals that would open a gap can be missed."]}, "run_times": {"this_property": ["HSE06 single point with band energies, 2 runs (19 atoms, 64 k-points, bands at 5 k-points, spin-polarised): 2.3 to 3.5 min each on 16 vCPUs (Intel Xeon).", "PBEsol+U single point, 2 runs (19 atoms, 16 k-points, spin-polarised): 7 to 12 s each on 4 vCPUs (Intel Xeon).", "PBEsol+U search for the lowest filling of the orbitals (19 atoms, 16 k-points, spin-polarised, light settings): 2.5 min on 4 vCPUs (Intel Xeon).", "Together these used 1.7 vCPU-hours."]}}